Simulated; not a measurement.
{"formula": "K4PbU3O12", "space_group": "Im-3m", "property": "band gap", "method": {"name": "HSE06, without phonons or spin–orbit coupling, but for the values that name the coupling", "program": "dft", "known_error": "In our three tests on gaps that end in an empty f level, HSE06 without spin–orbit coupling lay 0 to 1.1 eV above the measured optical gap."}, "notes": ["Whether the gap is direct is left open, since the calculated cell is nearly 4 copies of a smaller one, whose bands it folds together.", "The change that spin–orbit coupling makes to the gap is from HSE06 made self-consistent with it."], "values": {"band_gap_eV": 3.33, "gap_type": null, "least_direct_gap_eV": null, "band_gap_with_spin_orbit_eV": 2.92}, "structure": {"cell": {"a": 8.721}, "sites": [["K", "8c", 0.25, 0.25, 0.25], ["Pb", "2a", 0, 0, 0], ["U", "6b", 0, 0.5, 0.5], ["O", "12d", 0.25, 0, 0.5], ["O", "12e", 0.279, 0, 0]], "relaxed_in": "r²SCAN", "starting_structure": "a calculated one from the Alexandria database"}, "ground_state": {"method": "r²SCAN", "program": "dft", "energy_above_hull_meV_per_atom": 3, "band_gap_eV": 1.77, "band_gap_with_spin_orbit_eV": 1.53, "magnetic_order": "none"}, "run_times": {"this_property": ["HSE06 single point with band energies, 2 runs (20 atoms, 3×3×3 k-mesh): 51 s (bands at 2 k-points) and 71 s (bands at 3 k-points) on 16 vCPUs (Intel Xeon).", "HSE06+SOC single point with band energies (20 atoms, 3×3×3 k-mesh, bands at 2 k-points): 4.1 min on 32 vCPUs (Intel Xeon).", "Together these used 2.7 vCPU-hours."]}}